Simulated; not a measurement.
{"formula": "Sr3V2O8", "space_group": "R-3m", "property": "infrared spectrum", "method": {"name": "r²SCAN, from the harmonic vibrations at Γ and the Born charges", "program": "dft", "known_error": "In our tests of r²SCAN on 200 measured infrared and Raman lines of 41 crystals, half of the frequencies were within 1.6% and nine in ten within 7%, soft ones worst, but no intensity was compared with a measurement."}, "notes": ["By symmetry, the optical modes are 5A1g + 6Eg, seen in Raman spectra alone; 5A2u + 6Eu, seen in infrared spectra alone; and A1u + A2g, seen in neither.", "The lines are at their harmonic, transverse frequencies, and a negative one is imaginary. Stability away from Γ wasn't calculated. Only some are described one by one, mostly the strongest. Intensities are areas, averaged over directions and for a mole of the formula as it's written. A relative one has the largest as 100, and is null where symmetry forbids the line. Brackets give the direction of the field that is absorbed. Only the main shares of the kinetic energy are given. A line with no motion named may still stretch bonds.", "The remaining notes are on the crystal's structure and ground state.", "In our tests on thirteen oxides of pentavalent V, the gap in r²SCAN was from 13% narrower than the measured one to 30% wider, and more often wider."], "caution": "Some of these results are doubtful; see the notes after them.", "values": {"infrared_active_lines": 11, "strongest_line_cm-1": null, "as_calculated_for_the_unstable_structure": {"strongest_line_cm-1": 810, "its_intensity_km_per_mol": 4257, "total_intensity_km_per_mol": 8734, "highest_polar_longitudinal_frequency_cm-1": 973, "lines": [{"frequency_cm-1": -67, "symmetry": "A2g", "relative_intensity": null, "raman_active": false, "kinetic_energy": "O 100%", "motion": "turns VO₄ groups"}, {"frequency_cm-1": 13, "symmetry": "Eu (⊥ c)", "relative_intensity": 4, "raman_active": false, "kinetic_energy": "Sr 60%, O 39%"}, {"frequency_cm-1": 96, "symmetry": "Eu (⊥ c)", "relative_intensity": 21, "raman_active": false, "kinetic_energy": "Sr 59%, O 32%"}, {"frequency_cm-1": 182, "symmetry": "Eu (⊥ c)", "relative_intensity": 6, "raman_active": false, "kinetic_energy": "O 70%, Sr 26%", "motion": "turns VO₄ groups"}, {"frequency_cm-1": 212, "symmetry": "A2u (∥ c)", "relative_intensity": 13, "raman_active": false, "kinetic_energy": "Sr 57%, O 23%, V 20%"}, {"frequency_cm-1": 384, "symmetry": "A2u (∥ c)", "relative_intensity": 6, "raman_active": false, "kinetic_energy": "O 77%, V 23%", "motion": "bends VO₄ groups"}, {"frequency_cm-1": 810, "symmetry": "Eu (⊥ c)", "relative_intensity": 100, "raman_active": false, "kinetic_energy": "O 65%, V 35%", "motion": "stretches V–O antisymmetrically"}, {"frequency_cm-1": 850, "symmetry": "A2u (∥ c)", "relative_intensity": 37, "raman_active": false, "kinetic_energy": "O 79%, V 21%", "motion": "stretches V–O"}, {"frequency_cm-1": 900, "symmetry": "A2u (∥ c)", "relative_intensity": 17, "raman_active": false, "kinetic_energy": "O 91%", "motion": "stretches V–O"}], "all_absorbing_lines_cm-1": [13, 96, 166, 182, 212, 354, 373, 384, 810, 850, 900], "their_relative_intensities": [4, 21, 1, 6, 13, 1, 0, 6, 100, 37, 17]}}, "structure": {"cell": {"a": 5.609, "c": 20.119}, "sites": [["Sr", "3a", 0, 0, 0], ["Sr", "6c", 0, 0, 0.202], ["V", "6c", 0, 0, 0.4061], ["O", "6c", 0, 0, 0.322], ["O", "18h", 0.1659, 0.8341, 0.5652]], "relaxed_in": "r²SCAN", "starting_structure": "a measured one from the Crystallography Open Database"}, "ground_state": {"method": "r²SCAN", "program": "dft", "energy_above_hull_meV_per_atom": 0, "magnetic_order": "none"}, "notes_on_the_results": {"notes": ["No line or strength counts as a value, since the structure is unstable.", "The Born charges, as means over directions and each element's atoms, are 2.77 for Sr, 3.39 for V and −1.89 for O.", "An imaginary frequency means that in r²SCAN the crystal would distort along that vibration. Moving the atoms along the vibration at 67i cm⁻¹ would lower the space group to R-3.", "The polar mode at 13 cm⁻¹ is so soft that a small error in the forces would move it far."]}, "run_times": {"this_property": ["r²SCAN DFPT Γ-point phonons, permittivity and Born charges with their ground state (13 atoms, 4×4×4 k-mesh, 4×4×4 k-mesh for the field's response in a reduced basis): 2.5 min on 16 vCPUs (AMD EPYC)."]}}